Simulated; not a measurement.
{"formula": "Mg2P2Se6", "space_group": "R-3", "property": "point defect", "of": {"defect": "N on Se's site"}, "method": {"name": "HSE06 supercell at one k-point, with the atoms held where r²SCAN+rVV10 left them after a search in PBEsol, and corrected for its size", "program": "VASP 6.6.1, with our DFT code for the band gap and the permittivities, and pydefect 0.10.1 for the correction", "known_error": "Only two deep acceptors' levels were checked, which were 0.06 and 0.13 eV deeper than measured."}, "notes": ["Charges from +3 to −1 were calculated, in a supercell of 50 atoms whose images lie 10.0 Å apart. There, at one mean-value k-point, away from Γ, VASP relaxed 13 defect structures with PBEsol, and then, with r²SCAN+rVV10, the best at each charge that the defect held. A relaxation stops, often at its first step in the second functional, once it is predicted to gain under 4 meV more in the first or 8 meV in the second, and that gain is counted. One that runs out of steps may have up to 50 meV left. The size correction (after Kumagai and Oba) uses a static permittivity of 5.0 to 10.5 by axis.", "Only the nearest neighbours are listed, so longer bonds may be left out.", "The remaining notes are on the crystal's structure and ground state.", "The gap in r²SCAN+rVV10 is typically 20 to 30% too narrow, by our tests."], "caution": "Some of these results are doubtful; see the notes after them.", "values": {"host_band_gap_eV": 3.01, "stable_charges": [0, -1], "transition_levels": [{"charges": "0/-1", "above_valence_band_eV": null, "below_conduction_band_eV": null}]}, "structure": {"cell": {"a": 6.394, "c": 20.234}, "sites": [["Mg", "6c", 0, 0, 0.1678], ["P", "6c", 0, 0, 0.4451], ["Se", "18f", 0.0016, 0.3384, 0.2514]], "relaxed_in": "r²SCAN+rVV10", "starting_structure": "a measured one from the Crystallography Open Database"}, "ground_state": {"method": "r²SCAN+rVV10", "program": "our DFT code", "energy_above_hull_meV_per_atom": 0, "magnetic_order": "none"}, "notes_on_the_results": {"notes": ["VASP then ran HSE06 on three of the defect's structures and on the perfect cell, with the atoms held. Those are the states that were stable in r²SCAN or might become so, and the hybrid hasn't tested any other charge. The valence-band top is the perfect cell's highest level, moved by r²SCAN's step from its k-point to the true top, and the gap of 3.0 eV is HSE06's by our DFT code.", "A carrier is widely spread in the hybrid. In so small a cell its exchange with itself and the size correction then make its level too deep, so that isn't settled. In our tests such acceptors came out 0.15 to 0.35 eV deeper than measured.", "As the Fermi level rises through the gap, the defect's charge goes from 0 to −1. (0/−1) isn't settled, and came out 0.21 eV above the valence-band top and 2.79 eV below the conduction-band bottom. No positive state was found to be stable in the gap (though the crossing (+1/0) lies only 0.19 eV inside the valence band).", "Counting from the valence-band top, the study from r²SCAN+rVV10's energies, in the same gap, has (0/−1) at 0.09 eV.", "At a charge of −1, it has 1 P at 1.57 Å, where Se had 1 P at 2.19 Å, and lies 0.7 Å off the site. At a charge of 0, with one unpaired electron and 42% of the atoms' spin on four Se, it has 1 P at 1.57 Å, where Se had 1 P at 2.19 Å, and lies 0.7 Å off the site.", "At a charge of 0 a carrier has a wide orbital, which in so small a cell gains up to 0.11 eV too much by exchange with itself, so it may be bound that much less.", "HSE06 often makes so wide a gap too narrow, by a few tenths of an eV or, in the widest, by over 2 eV, so levels may lie further from one edge or both than is given, and one just inside the true gap may be missed."]}, "run_times": {"this_property": ["Our DFT code, r²SCAN single point, 2 runs (10 atoms): 6 s (50 k-points) and 24 s (196 k-points) on 4 vCPUs (Intel Xeon).", "Our DFT code, r²SCAN single point with band energies, 4 runs (10 atoms): from 7 s (50 k-points, bands at 45 k-points) to 22 s (50 k-points, bands at 65 k-points) on 4 vCPUs, summing to 48 s.", "Our DFT code, HSE06 single point with band energies (10 atoms, 50 k-points, bands at 4 k-points): 74 s on 16 vCPUs (AMD EPYC).", "Our DFT code, r²SCAN DFPT Γ-point phonons, permittivity and Born charges with their ground state (10 atoms, 81 k-points, further k-points of its own for the field's response): 52 s on 16 vCPUs (AMD EPYC).", "pydefect, finite-size charge corrections, 16 runs: 2 to 3 s each on 4 vCPUs, summing to 35 s.", "Its runs, timed or not, include those on the perfect crystal, and the semilocal search for the defect's structures."]}}